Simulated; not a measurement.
{"material": "amorphous SiO₂/largely crystalline HfO₂ with an oxide layer of 75% Ta and 25% P", "family": "dipole layers between amorphous silica and largely crystalline hafnia", "design": {"dopant": "Ta", "codopant": "P", "share": 25}, "added_cations_1e14_per_cm2": {"P": 1.81, "Ta": 5.44}, "method": "Learned potentials made this structure. NEP89 quenched the two films, and PET-MAD relaxed them, and then, with every mass set to 25 u, melted the middle of the stack at 5000 K, held it at 3200 K for 4.5 ps, cooled it to 1400 K in 9 ps and then to 100 K, and relaxed it. r²SCAN at 500 eV (PAW, Γ point, dipole correction) then relaxed it for up to 12 steps, towards 0.12 eV/Å. Atoms tagged 0 stayed where the potentials put them, and those tagged 2 moved as one body. The undoped stacks' and crystalline oxides' values were calculated beforehand in the DFT code, with the same PAW files. A threshold shift is the vacuum step of a blank, which is the same stack with a layer of HfO₂, less this stack's. In trials with P alone, no chain of bonds joined the silica to the hafnia in 3 of 16 cells. The shift of such a cell is that of two separate faces with the oxide between them, and not of a bonded gate stack.", "check_against_measurements": "This method missed its check: for six elements, differences between mean shifts were 0.32 V off, where 0.25 was allowed and predicting no change gives 0.44. That supports a large change's direction, and not its size. The other quantities are unchecked.", "limits": "There is no silicon channel, gate metal or fixed charge, and the layer was put at the interface by hand. The potentials have no explicit long-range electrostatics. PET-MAD's energies favour large dipoles more than r²SCAN's do, so it probably exaggerates differences between layers. The slab's free faces can set its gap. The melt's height is fixed by an assumed volume for each oxide, which the added thickness mostly repeats.", "note": "This is one small glass. Its step scatters from glass to glass by 0.6 to 1.2 V, depending on the layer, so only the mean of many is a prediction. A state's shares are as the DFT code divides it among the atoms, and another division would give other shares.", "zero_of_the_shifts": "The blank only adds HfO₂ to HfO₂, which should shift nothing, yet its vacuum step lies 0.26 ± 0.05 V from that of the stack with no layer, for an unknown cause. So the zero of these shifts is unsure by about that much, and those from the blank were mostly more negative than the measured ones. This layer's mean shift is negative from the blank and positive from the stack with no layer, so the calculation doesn't show which way it moves a threshold.", "threshold_shift_of_all_cells_V": {"mean": -0.209, "standard_error": 0.077, "cells": 125, "mean_from_the_stack_with_no_layer": 0.042}, "r2SCAN": {"vacuum_step_hafnia_less_silica_eV": -0.689, "slab_gap_eV": 3.702, "highest_filled_state_shares": {"Si": 0.0, "O": 0.95, "Hf": 0.05, "P": 0.0, "Ta": 0.0}, "lowest_empty_state_shares": {"Si": 0.01, "O": 0.34, "Hf": 0.03, "P": 0.0, "Ta": 0.62}, "threshold_shift_V": -1.09, "largest_force_left_eV_per_angstrom": 0.117, "dopants": {"P": {"effective_coordination_number": 3.99, "oxygen_bond_angstrom": 1.527, "share_of_its_oxygens_on_Si": 0.38, "share_of_its_oxygens_on_Hf": 0.38}, "Ta": {"effective_coordination_number": 4.76, "oxygen_bond_angstrom": 1.91, "share_of_its_oxygens_on_Si": 0.36, "share_of_its_oxygens_on_Hf": 0.4}}, "Si_O_Si_bridges": 42, "oxygens_on_one_Si": 12, "O_O_bonds": 0}, "structure_from_the_learned_potentials": {"cell_angstrom": [10.5, 10.5, 30.0], "elements": "Si O O Si O O O O O O O O O O Si O O O O Si O Si O Si O O O Si O O Si O Si Si O O O O O Si O O Si Si Si Si Si O O O O O O Si Si O O O Si Si Si Si O O O O O O Si Si O O O O O Hf O O Hf Hf O O O Hf Hf O Hf O Hf O O Hf O O O O O O O O O O Hf Hf O Hf O Hf Hf Hf O O Hf O O O O O O O O Hf O O O O O O Hf O O Hf O Hf Hf O Hf O Hf Hf Hf O O O O P O Ta O O O O O O O O Ta O Ta O Ta P O O O Ta O O O O O Ta", "tags": "0110000011001011011111110101001001100110111010111110011011000011000001101222211212122212221112222212212111211111211122111211212112221111222121221111111111111111111111111111", "positions_angstrom": [[5.218, 5.362, 8.19], [1.665, 6.524, 11.858], [7.808, 5.367, 9.903], [4.324, 3.213, 6.302], [1.137, 1.319, 6.117], [6.629, 0.207, 6.32], [0.399, 10.289, 8.272], [4.559, 6.758, 7.632], [1.932, 4.386, 10.41], [2.618, 1.152, 12.878], [2.836, 3.386, 5.66], [2.194, 7.564, 6.847], [0.715, 8.507, 10.371], [7.838, 1.337, 8.437], [2.074, 2.932, 9.629], [10.179, 6.196, 10.164], [4.456, 1.588, 6.43], [8.833, 9.478, 9.528], [6.177, 5.082, 12.158], [10.087, 2.512, 10.88], [5.283, 5.38, 9.783], [4.495, 9.712, 9.625], [3.733, 10.382, 10.867], [6.504, 1.921, 11.621], [0.028, 6.51, 5.699], [9.857, 7.586, 12.476], [10.154, 7.907, 7.852], [0.333, 7.189, 11.252], [5.563, 3.87, 5.426], [4.366, 4.037, 7.724], [2.258, 1.003, 14.472], [4.326, 9.26, 6.479], [7.028, 4.199, 6.127], [9.307, 5.118, 9.35], [7.756, 7.642, 14.221], [3.38, 8.829, 8.844], [7.637, 2.713, 6.336], [5.565, 8.695, 10.317], [3.434, 2.337, 10.311], [1.472, 2.885, 6.396], [3.788, 5.035, 12.141], [7.397, 7.491, 11.693], [6.011, 8.292, 11.802], [0.607, 7.782, 6.529], [2.165, 4.992, 11.911], [0.201, 0.11, 6.65], [8.406, 6.963, 12.876], [6.565, 3.122, 10.514], [9.986, 3.078, 12.378], [7.431, 2.445, 12.849], [5.031, 1.764, 12.243], [1.792, 2.91, 7.988], [9.182, 0.542, 6.339], [6.524, 4.718, 10.584], [8.168, 0.45, 9.782], [9.522, 5.233, 7.749], [6.845, 0.555, 10.772], [1.016, 1.971, 10.382], [10.381, 8.952, 9.085], [7.81, 1.194, 6.835], [5.103, 0.162, 6.872], [3.623, 8.076, 7.418], [9.68, 3.617, 9.771], [9.17, 1.225, 10.764], [5.194, 0.178, 8.479], [0.514, 9.245, 5.815], [6.644, 5.122, 7.422], [0.252, 3.848, 5.923], [9.777, 5.136, 6.161], [3.621, 1.313, 11.596], [1.7, 4.257, 13.253], [8.309, 4.967, 5.44], [7.312, 6.621, 20.053], [5.577, 8.518, 22.75], [5.578, 5.799, 22.565], [2.08, 7.053, 24.147], [2.079, 5.8, 22.565], [5.34, 2.838, 15.657], [8.832, 7.576, 20.817], [5.575, 1.798, 24.139], [3.204, 7.964, 16.751], [3.825, 0.505, 24.503], [5.444, 9.094, 18.859], [7.326, 9.635, 23.036], [0.327, 4.39, 23.053], [2.074, 3.273, 22.757], [5.608, 10.495, 20.339], [7.323, 2.945, 24.573], [9.074, 1.798, 24.141], [9.076, 3.276, 22.76], [5.261, 6.483, 17.345], [3.915, 3.374, 19.445], [1.94, 2.176, 19.534], [7.326, 8.199, 24.569], [2.07, 0.549, 22.552], [9.08, 5.804, 22.572], [9.073, 0.551, 22.552], [2.078, 8.52, 22.749], [9.222, 8.714, 19.065], [0.324, 2.944, 24.574], [5.575, 0.547, 22.551], [0.228, 7.15, 20.767], [3.826, 4.388, 23.046], [2.325, 0.337, 20.233], [9.375, 6.675, 16.835], [3.111, 6.117, 17.601], [3.828, 8.201, 24.568], [1.875, 5.996, 20.499], [5.612, 7.158, 19.157], [7.531, 3.006, 18.907], [9.365, 2.295, 20.029], [4.278, 1.431, 20.008], [5.577, 7.051, 24.148], [3.524, 4.494, 20.977], [6.371, 0.728, 15.03], [2.061, 4.739, 18.853], [7.323, 0.503, 24.508], [3.83, 5.756, 24.52], [5.57, 8.879, 15.959], [7.128, 4.535, 17.476], [3.798, 9.633, 20.97], [3.827, 9.636, 23.032], [4.187, 4.256, 17.581], [7.162, 1.082, 19.646], [7.328, 5.756, 24.526], [9.689, 0.844, 17.896], [9.078, 8.522, 22.758], [0.524, 4.481, 20.888], [0.402, 3.449, 19.178], [5.577, 3.272, 22.754], [0.335, 5.757, 24.529], [2.073, 1.798, 24.14], [9.155, 4.329, 18.627], [9.103, 0.336, 19.949], [5.679, 4.756, 16.188], [2.374, 5.458, 15.809], [0.328, 9.638, 23.034], [0.322, 0.503, 24.509], [9.08, 7.055, 24.154], [9.027, 4.74, 16.626], [7.326, 4.39, 23.051], [0.407, 10.179, 20.72], [3.824, 2.945, 24.569], [0.331, 8.201, 24.568], [0.423, 3.688, 16.916], [5.983, 1.59, 16.245], [2.403, 2.462, 15.191], [6.822, 9.304, 14.744], [1.349, 7.09, 18.387], [7.551, 4.476, 15.087], [3.156, 10.427, 15.307], [5.008, 5.563, 14.32], [4.991, 0.839, 17.143], [4.888, 7.225, 12.438], [3.721, 6.729, 19.576], [10.103, 4.666, 14.778], [8.674, 3.608, 13.724], [2.71, 10.143, 18.355], [1.389, 4.063, 15.194], [0.714, 0.596, 14.735], [3.821, 9.669, 16.92], [4.95, 5.734, 12.834], [7.192, 1.936, 17.12], [5.919, 3.626, 19.744], [6.098, 9.425, 12.961], [9.785, 0.612, 16.03], [9.165, 2.233, 15.174], [7.597, 9.433, 20.939], [8.563, 5.356, 12.82], [8.467, 9.906, 15.547], [0.3, 9.322, 16.615], [10.365, 7.976, 17.734]]}, "structure_after_r2SCAN": {"cell_angstrom": [10.5, 10.5, 30.0], "elements": "Si O O Si O O O O O O O O O O Si O O O O Si O Si O Si O O O Si O O Si O Si Si O O O O O Si O O Si Si Si Si Si O O O O O O Si Si O O O Si Si Si Si O O O O O O Si Si O O O O O Hf O O Hf Hf O O O Hf Hf O Hf O Hf O O Hf O O O O O O O O O O Hf Hf O Hf O Hf Hf Hf O O Hf O O O O O O O O Hf O O O O O O Hf O O Hf O Hf Hf O Hf O Hf Hf Hf O O O O P O Ta O O O O O O O O Ta O Ta O Ta P O O O Ta O O O O O Ta", "tags": "0110000011001011011111110101001001100110111010111110011011000011000001101222211212122212221112222212212111211111211122111211212112221111222121221111111111111111111111111111", "positions_angstrom": [[5.218, 5.362, 8.19], [1.84, 6.536, 11.735], [7.912, 5.339, 9.861], [4.324, 3.213, 6.302], [1.137, 1.319, 6.117], [6.629, 0.207, 6.32], [0.399, 10.289, 8.272], [4.559, 6.758, 7.632], [2.095, 4.38, 10.296], [2.745, 1.218, 12.76], [2.836, 3.386, 5.66], [2.194, 7.564, 6.847], [0.795, 8.52, 10.313], [7.838, 1.337, 8.437], [2.203, 2.908, 9.577], [10.318, 6.16, 10.118], [4.456, 1.588, 6.43], [8.838, 9.441, 9.517], [6.331, 5.072, 12.105], [10.234, 2.453, 10.793], [5.365, 5.392, 9.77], [4.546, 9.673, 9.601], [3.861, 10.352, 10.873], [6.608, 1.944, 11.554], [0.028, 6.51, 5.699], [10.011, 7.589, 12.399], [10.154, 7.907, 7.852], [0.479, 7.181, 11.179], [5.563, 3.87, 5.426], [4.366, 4.037, 7.724], [2.527, 1.065, 14.366], [4.326, 9.26, 6.479], [7.028, 4.199, 6.127], [9.41, 5.083, 9.344], [7.908, 7.563, 14.071], [3.38, 8.829, 8.844], [7.637, 2.713, 6.336], [5.677, 8.67, 10.198], [3.585, 2.301, 10.189], [1.472, 2.885, 6.396], [3.946, 5.036, 12.031], [7.556, 7.45, 11.537], [6.182, 8.269, 11.669], [0.607, 7.782, 6.529], [2.332, 5.002, 11.782], [0.201, 0.11, 6.65], [8.565, 6.915, 12.726], [6.631, 3.113, 10.411], [10.187, 3.016, 12.283], [7.583, 2.472, 12.722], [5.144, 1.804, 12.184], [1.792, 2.91, 7.988], [9.182, 0.542, 6.339], [6.623, 4.703, 10.522], [8.227, 0.438, 9.753], [9.522, 5.233, 7.749], [6.94, 0.557, 10.756], [1.176, 1.928, 10.338], [10.381, 8.952, 9.085], [7.81, 1.194, 6.835], [5.103, 0.162, 6.872], [3.623, 8.076, 7.418], [9.81, 3.575, 9.709], [9.312, 1.173, 10.667], [5.194, 0.178, 8.479], [0.514, 9.245, 5.815], [6.644, 5.122, 7.422], [0.252, 3.848, 5.923], [9.777, 5.136, 6.161], [3.761, 1.325, 11.511], [1.859, 4.224, 13.081], [8.309, 4.967, 5.44], [7.587, 6.672, 19.751], [5.865, 8.578, 22.445], [5.866, 5.859, 22.26], [2.368, 7.114, 23.842], [2.367, 5.86, 22.26], [5.64, 2.85, 15.409], [9.102, 7.601, 20.543], [5.863, 1.858, 23.834], [3.472, 8.016, 16.463], [4.113, 0.565, 24.198], [5.646, 9.147, 18.54], [7.614, 9.696, 22.731], [0.615, 4.451, 22.748], [2.362, 3.333, 22.452], [5.872, 10.557, 20.044], [7.612, 3.005, 24.268], [9.362, 1.858, 23.836], [9.365, 3.336, 22.455], [5.536, 6.516, 17.078], [4.152, 3.404, 19.151], [2.21, 2.213, 19.24], [7.614, 8.26, 24.264], [2.358, 0.61, 22.247], [9.369, 5.864, 22.266], [9.362, 0.611, 22.247], [2.367, 8.58, 22.444], [9.498, 8.779, 18.814], [0.613, 3.005, 24.269], [5.863, 0.607, 22.246], [0.489, 7.19, 20.434], [4.115, 4.448, 22.74], [2.594, 0.39, 19.98], [9.663, 6.747, 16.627], [3.386, 6.172, 17.313], [4.116, 8.262, 24.263], [2.163, 6.042, 20.196], [5.887, 7.211, 18.869], [7.801, 3.059, 18.684], [9.642, 2.335, 19.772], [4.529, 1.482, 19.77], [5.866, 7.112, 23.843], [3.797, 4.536, 20.671], [6.654, 0.719, 14.831], [2.327, 4.781, 18.557], [7.612, 0.564, 24.203], [4.118, 5.817, 24.215], [5.873, 8.898, 15.822], [7.387, 4.58, 17.285], [4.079, 9.675, 20.674], [4.116, 9.696, 22.727], [4.432, 4.288, 17.294], [7.436, 1.134, 19.384], [7.616, 5.817, 24.221], [9.967, 0.861, 17.69], [9.366, 8.583, 22.453], [0.816, 4.535, 20.611], [0.665, 3.486, 18.922], [5.865, 3.332, 22.449], [0.623, 5.818, 24.224], [2.362, 1.858, 23.835], [9.42, 4.423, 18.438], [9.364, 0.374, 19.727], [5.952, 4.765, 15.972], [2.508, 5.54, 15.589], [0.617, 9.698, 22.729], [0.61, 0.563, 24.204], [9.368, 7.115, 23.849], [9.27, 4.829, 16.452], [7.615, 4.45, 22.746], [0.682, 10.214, 20.464], [4.113, 3.006, 24.264], [0.62, 8.261, 24.262], [0.626, 3.692, 16.722], [6.273, 1.612, 16.022], [2.687, 2.526, 15.069], [7.08, 9.29, 14.57], [1.678, 7.142, 18.146], [7.784, 4.544, 14.904], [3.47, 10.492, 15.13], [5.121, 5.611, 14.211], [5.284, 0.893, 16.95], [5.038, 7.225, 12.296], [4.017, 6.764, 19.292], [10.304, 4.663, 14.6], [8.874, 3.594, 13.584], [2.959, 10.164, 18.122], [1.601, 4.085, 15.022], [0.983, 0.67, 14.611], [4.128, 9.691, 16.745], [5.092, 5.75, 12.726], [7.492, 1.979, 16.882], [6.163, 3.648, 19.471], [6.302, 9.404, 12.812], [10.028, 0.615, 15.839], [9.371, 2.221, 14.957], [7.846, 9.475, 20.646], [8.772, 5.322, 12.611], [8.764, 9.864, 15.3], [0.587, 9.356, 16.395], [10.674, 8.028, 17.53]]}, "run_times": ["melt and quench of 2 cells with the learned potential PET-MAD, 64 runs (172 atoms): 3,131 to 8,071 s each on 4 vCPUs (AMD EPYC).", "r²SCAN relaxation, 128 runs (172 atoms): 114 to 1,486 s each on 16 vCPUs (AMD EPYC, Intel Xeon).", "HSE06 single point, 4 runs (172 atoms): 612 to 1,026 s each on 16 vCPUs (AMD EPYC, Intel Xeon)."]}